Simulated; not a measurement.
{"formula": "TiNb5Sb2", "space_group": "P-4m2", "property": "optical response and colour of a metal", "method": {"name": "r²SCAN", "program": "dft", "known_error": "In our tests on 21 metals, its reflectance near 633 nm missed the measured one by 4 percentage points in the median, but by 19 to 28 in copper, TiN and AuAl₂, and in an earlier test by 38 in VN."}, "notes": ["The spectrum is that of independent particles, without local fields or spin–orbit coupling. The free electrons' damping isn't calculated, but taken as 0.1 eV. The transitions between bands are smeared by 0.1 eV, and their lifetimes, which would smooth peaks and dips, are left out.", "A reflectance is a flat surface's at normal incidence, and the colour is that of its mirror reflection in daylight. They and ε are means over polarisations. The film is free-standing and has that mean ε, and the sunlight is AM1.5G. The sphere is far smaller than the wavelength, and a value for a range is a mean over photon energy.", "The lowest plasmon is taken as the first energy at which ε₁ rises through zero with an ε₂ under 2, or under 5 if that zero is sharp. The strongest peak of energy loss can lie far higher. Over 8 eV ε₁ often grazes zero, so the plasmon can be many eV wide, and another zero could have counted. Its energy hasn't been tested against measurement."], "structure": {"cell": {"a": 5.278, "c": 5.249}, "sites": [["Ti", "1a", 0, 0, 0], ["Nb", "1d", 0, 0, 0.5], ["Nb", "4k", 0.2497, 0.5, 0.2543], ["Sb", "2g", 0, 0.5, 0.7569]], "relaxed_in": "r²SCAN", "starting_structure": "a calculated one from the Open Quantum Materials Database"}, "values": {"unscreened_plasma_energy_of_free_electrons_eV": 2.79, "least_unscreened_plasma_energy_over_polarisations_eV": 2.68, "polarisation_of_plasmon_and_onset": "along c", "lowest_plasmon_eV": 19.92, "interband_onset_eV": null, "reflectance_percent": {"450 nm": 55, "550 nm": 57, "633 nm": 56, "650 nm": 57}, "permittivity_at_633_nm": {"ε1": 3.6, "ε2": 27}, "interband_ε2": {"0.5 eV": 78, "0.75 eV": 52, "1 eV": 40, "1.25 eV": 38, "1.5 eV": 37, "2 eV": 27, "3 eV": 21, "5 eV": 9.0}, "colour_CIELAB": {"L*": 80, "a*": -1, "b*": 2, "C*": 2}, "sunlight_absorbed_by_an_opaque_piece_percent": 40, "daylight_through_a_10_nm_film_percent": 16, "width_of_hyperbolic_range_eV": 0.0, "absorption_of_a_small_sphere_in_water_um2_per_um3": {"400 to 700 nm": 11, "700 to 1350 nm": 3.9}, "mean_interband_ε2_from_800_to_2500_nm": 46}, "ground_state": {"method": "r²SCAN", "program": "dft", "energy_above_hull_meV_per_atom": 12, "magnetic_order": "none"}, "notes_on_the_results": {"notes": ["The free electrons' plasma energy is 2.79 eV (2.7 across c and 3.0 along c). The plasmon is given for light polarised along c, where the crystal conducts best. That polarisation's ε₁ first rises through zero at 0.65 eV, but with an ε₂ of 52 that is too damped to count as a plasmon. The lowest zero that is sharp, or has little loss, is the plasmon at 19.92 eV.", "For light polarised along c, the ε₂ of the transitions between bands is already over 1 at 0.3 eV, the lowest energy that is looked at, so no onset is given. A clear window, in which it stays under 1 just above the plasmon, is looked for only where the plasmon lies under 5 eV.", "At 633 nm, depending on the polarisation, it reflects 58% across c and 54% along c, a contrast of 3 points by the unrounded values.", "The absorption of a small sphere of it in water has no strong, clear peak between 0.5 and 5 eV, but rises to 59 μm² per μm³ by 5 eV. The sphere's plasmon needs ε₁ near −3.5 and a small ε₂.", "From 2.35 eV to 2.71 eV, ε₁ is negative for one polarisation and positive for another, and that is the widest of several such stretches. But to count as hyperbolic it has to be larger in size than ε₂ in both, and no such range is 0.05 eV wide. Within that stretch it comes nearest at 2.48 eV, where ε is −1.3 + 24i across c and 1.3 + 23i along c."]}, "run_times": {"this_property": ["r²SCAN single point with independent-particle optics (8 atoms, 384 k-points, 96-point k-mesh for the optics, 128 bands, k·p interpolation between the k-points): 61 s on 4 vCPUs (AMD EPYC)."]}}